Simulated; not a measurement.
{"formula": "AcCrAsO6", "space_group": "C2", "property": "band gap", "method": {"name": "HSE06, without phonons or spin–orbit coupling, but for the values that name the coupling", "program": "dft", "known_error": "In our tests on 44 magnetic insulators of 3d metals, HSE06 missed the measured gap, mostly an edge of absorption, by 0.7 eV on average, and was usually too wide."}, "notes": ["Whether the gap is direct is judged in the zone of the magnetic cell, which is 4 times as large as the crystal's primitive cell and folds its bands.", "Excitations within a partly filled d shell can absorb light far below this gap.", "That is with the moments along c, and is only an estimate, since a magnet's band edges may be other states in the two methods.", "The remaining notes are on the crystal's structure and ground state.", "r²SCAN+U can choose the wrong magnetic order, or give one to a crystal that really has none.", "With a U, an order of the d orbitals can distort a crystal far more than it really does."], "caution": "The crystal's structure or ground state is in some doubt; see the notes after the results.", "structure": {"cell": {"a": 5.066, "b": 8.555, "c": 5.362, "beta": 91.54}, "sites": [["Cr", "2a", 0, 0, 0], ["Ac", "2b", 0, 0.3297, 0.5], ["As", "2a", 0, 0.6579, 0], ["O", "4c", 0.1145, 0.8189, 0.1951], ["O", "4c", 0.1846, 0.5205, 0.1966], ["O", "4c", 0.2045, 0.1298, 0.1995]], "relaxed_in": "r²SCAN+U (U = 1 eV on Cr)", "starting_structure": "a calculated one from the Alexandria database"}, "values": {"band_gap_eV": 2.8, "gap_type": "direct", "least_direct_gap_eV": 2.8, "band_gap_with_spin_orbit_eV": 2.79, "sizes_of_the_largest_moments_within_atomic_spheres_μB": {"Cr": 1.68}}, "ground_state": {"method": "r²SCAN+U", "program": "dft", "energy_above_hull_meV_per_atom": 88, "band_gap_eV": 1.16, "band_gap_with_spin_orbit_eV": 1.15, "magnetic_order": "antiferromagnetic"}, "notes_on_the_results": {"notes": ["The gap with spin–orbit coupling is HSE06's, less the 0.01 eV that the coupling takes from the gap in r²SCAN+U on this structure.", "The remaining notes are on the crystal's structure and ground state.", "The crystal's relaxation began in space group P312 with 9 atoms in the primitive cell, and didn't keep that symmetry."]}, "run_times": {"this_property": ["HSE06 single point with band energies (36 atoms, 12 k-points, bands at 1 k-point, spin-polarised): 83 s on 32 vCPUs (Intel Xeon)."]}}